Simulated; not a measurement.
{"formula": "ScAlO3", "space_group": "Pnma", "property": "the volume at which its energy is least, and the bulk modulus", "method": {"name": "AFQMC on the volume, starting from the crystal as relaxed in r²SCAN", "program": "Our DFT code; VASP 6.6.1", "by_quantity": ["bulk modulus: AFQMC, under hydrostatic pressure; in a supercell of 20 atoms, carried to the infinite crystal by the RPA", "volume: AFQMC; in a supercell of 20 atoms, carried to the infinite crystal by the RPA"], "in_general": "Auxiliary-field quantum Monte Carlo (AFQMC), without a constraint, in a supercell of up to 168 electrons, carried to the infinite crystal by Hartree–Fock and the random-phase approximation (RPA). It takes three volumes, without vibrations. For twelve simple crystals its volumes lay 0.9% above the measurements in Goldzak et al. (2022) on average, and r²SCAN's 1.2%. Its bulk moduli missed by 2% (at most 8%), and r²SCAN's by 3%. Our DFT code does the random walk, with harder atomic datasets than a ground state's, at their own cutoff. VASP gives Hartree–Fock and the RPA. Our own scripts choose the supercells, extrapolate in the basis and the k-mesh, and add the parts.", "caveats": ["Our DFT code calculated the energy by auxiliary-field quantum Monte Carlo (AFQMC) at 8.40, 9.28 and 10.26 Å³ per atom, in a supercell of 20 atoms at one k-point, with a basis made from PBEsol's orbitals. VASP carried it to the infinite crystal by the random-phase approximation (RPA) on Hartree–Fock orbitals. The cell's shape changes as it does under a slight pressure in r²SCAN. At each volume, r²SCAN relaxed the atoms.", "The errors are judged from the walk's noise, and from our tests on other crystals against measurements and in larger supercells.", "Correlation in the outer cores of Al and As is left out here, and in tests with the RPA that omission enlarged three compounds' volumes by 0.7 to 2.5%."]}, "notes": ["Our DFT code calculated the energy by auxiliary-field quantum Monte Carlo (AFQMC) at 8.40, 9.28 and 10.26 Å³ per atom, in a supercell of 20 atoms at one k-point, with a basis made from PBEsol's orbitals. VASP carried it to the infinite crystal by the random-phase approximation (RPA) on Hartree–Fock orbitals. The cell's shape changes as it does under a slight pressure in r²SCAN. At each volume, r²SCAN relaxed the atoms.", "The errors are judged from the walk's noise, and from our tests on other crystals against measurements and in larger supercells. The curve's shape is r²SCAN's: the volume takes only its slope from AFQMC, and the bulk modulus its curvature too."], "values": {"volume_by_AFQMC_in_Å³_per_atom": 9.31, "correction_by_AFQMC_to_the_volume_in_%": 0.3, "bulk_modulus_by_AFQMC_in_GPa": 228}, "structure": {"cell": {"a": 5.223, "b": 7.211, "c": 4.928}, "sites": [["Sc", "4c", 0.0695, 0.25, 0.4783], ["Al", "4a", 0, 0, 0], ["O", "4c", 0.4555, 0.25, 0.6208], ["O", "8d", 0.1948, 0.5617, 0.6916]], "relaxed_in": "r²SCAN", "starting_structure": "a measured one from the Crystallography Open Database"}, "notes_on_the_results": {"notes": ["Volume by AFQMC: 9.31 ± 0.10 Å³ per atom, with the atoms at rest, which is 0.3% larger than r²SCAN's 9.28. The difference is no more than the error, so it doesn't settle which volume is the larger.", "Bulk modulus by AFQMC: 228 ± 15 GPa, at that volume. On the same path r²SCAN gives 225 GPa, at its own volume.", "From the smallest volume to the largest, AFQMC's energy changes by −20 meV per atom, and r²SCAN's by −10. Of AFQMC's, Hartree–Fock gives −18, the RPA's correlation 40 and the walk −42.", "Found in the same way, and set against r²SCAN's, the volume with Hartree–Fock alone is about the same, and with the RPA on Hartree–Fock orbitals it is about 1% smaller."], "on_the_method": {"uncertainty_of_the_calculation": {"bulk modulus": "15 GPa", "volume": "0.1 Å³ per atom"}}}, "run_times": {"this_calculation": ["Our DFT code, PBEsol ground state (20 atoms, 18 k-points): 4 s on 4 vCPUs (AMD EPYC).", "Our DFT code, r²SCAN relaxation in a fixed cell, 6 runs (20 atoms, 216 k-points): from 6 s (1 step) to 39 s (6 steps) on 16 vCPUs, summing to 2.2 min.", "Our DFT code, free-projection AFQMC energy with its PBEsol orbitals, 3 runs (20 atoms, 1 k-point, 96 correlated electrons, 312 orbitals, statistical error of 0.6 meV per atom): 24 to 27 min each on 32 vCPUs, summing to 77 min."]}}